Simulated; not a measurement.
{"material": "amorphous Ga₉₄Zn₆ oxide", "family": "amorphous oxide semiconductors", "design": {"base": "Ga", "second": "Zn", "second_percent": 6, "third": null, "third_percent": 0, "fourth": null, "fourth_percent": 0}, "nominal_atomic_percent": {"Ga": 38.06, "O": 59.51, "Zn": 2.43}, "method": "One cell of this glass, which learned potentials quenched from the melt and DFT then relaxed. One cell's values scatter about the glass's. Springs kept the hot anions from pairing. So fast a quench leaves more disorder than a real glass has, and the composition may really crystallise or unmix. VASP then calculated the cells in r²SCAN+rVV10 at one k-point, without spin. A cell counts as relaxed if no force is over 0.15 eV/Å. A learned potential proposes how the ions follow a strain or a field, and directions in which it slides are pinned. That can leave one cell's modulus a fifth too high. The moduli are Voigt's averages, an upper bound. Neighbours are counted within 1.32 times the cation's usual distance to its three nearest anions, and their means are over the cations. The mean bond length averages each kind of bond's median. The formation energy is from the elements' crystals and molecules, whose runs had their own cutoff and k-meshes, with no correction. The electrons' responses are plain r²SCAN's. The spectrum is of independent electrons on a finer mesh, with the empty bands raised by HSE06's shift. Tauc's line is fitted where α is 30,000 to 200,000 per cm, and no gap is given where it ends well below the cells' lowest transitions. The index is at 633 nm, from ε∞ in a finite field, with that spectrum's dispersion.", "check_against_measurements": {"summary": "Against measurements on dense films and bulk glasses of oxides and oxynitrides, this method's mean error, and its root-mean-square error in a change, were: density 1% low and 5% (45 cases); Young's modulus 18% low and 21% (29 cases); index 1% high and 3% (34 cases); dielectric constant κ 3% low and 37% (76 cases); Tauc gap 13% low and 23% (31 cases, and 1 with no value). Over amorphous materials of all sorts, they were 1% high and 2% for 50 bond lengths, and 1% high and 13% for 53 coordination numbers. No formation energy or thermal conductivity was compared.", "properties": {"density": {"bar": "met", "least_change_taken_as_resolved": "12%"}, "Young's modulus": {"bar": "missed, with an error in a change of 21% (23% among films), against a bar of 11% and 64% for predicting no change", "least_change_taken_as_resolved": "26%"}, "refractive index": {"bar": "missed, with an error in a change of 4.1% among films, against a bar of 3.5% and 19% for predicting no change", "least_change_taken_as_resolved": "7%"}, "dielectric constant κ": {"bar": "missed, with an error in a change of 37% (45% among films), against a bar of 15% and 90% for predicting no change", "least_change_taken_as_resolved": "57%"}, "mean bond length": {"bar": "missed, with an error in a change of 2.7% among films, against a bar of 2% and 22% for predicting no change", "least_change_taken_as_resolved": "4%"}, "mean coordination number": {"bar": "missed, with an error in a change of 13% (15% among films), against a bar of 10% and 69% for predicting no change", "least_change_taken_as_resolved": "17%"}}}, "atoms_in_the_cell": {"Ga": 38, "O": 60, "Zn": 3}, "density_g_per_cm3": 5.297, "youngs_modulus_gpa": 121.261, "mean_coordination": 4.561, "mean_bond_length_angstrom": 1.9, "formation_energy_ev_per_atom": -1.987, "static_dielectric_constant": 10.862, "refractive_index": 1.898, "bulk_modulus_gpa": 103.912, "shear_modulus_gpa": 46.442, "electronic_dielectric_constant": 3.495, "hse06_gap_between_levels_at_gamma_ev": 3.528, "failures": [], "structure_from_the_learned_potential": {"cubic_cell_side_angstrom": 10.683, "positions_angstrom": {"Ga": [[1.216, 4.7, 4.952], [0.794, 2.75, 7.408], [6.568, 8.46, 4.548], [4.034, 4.871, 0.826], [5.918, 4.314, 9.047], [0.987, 7.798, 2.36], [5.204, 10.36, 9.673], [7.415, 9.833, 7.391], [4.745, 10.527, 6.488], [4.249, 6.985, 3.504], [6.607, 5.399, 5.264], [10.176, 0.082, 5.664], [2.044, 10.57, 7.41], [8.454, 3.624, 6.846], [5.972, 9.864, 2.016], [4.37, 3.971, 3.756], [4.563, 7.005, 8.709], [2.646, 9.412, 10.07], [10.074, 7.497, 5.485], [9.49, 4.07, 9.754], [9.783, 2.817, 4.178], [5.145, 2.284, 1.034], [8.894, 9.457, 2.38], [8.096, 9.539, 10.122], [1.971, 6.585, 10.665], [0.404, 4.89, 1.742], [2.186, 9.071, 4.779], [8.698, 6.503, 3.171], [9.414, 1.662, 1.129], [3.869, 4.525, 6.6], [0.923, 0.404, 2.812], [7.435, 1.703, 9.262], [4.004, 1.012, 3.624], [7.947, 6.74, 8.047], [1.735, 5.974, 7.51], [1.653, 2.539, 0.124], [9.088, 6.811, 0.393], [7.497, 3.981, 2.264]], "O": [[0.071, 9.429, 2.548], [10.483, 6.872, 3.631], [5.535, 6.837, 4.888], [5.26, 8.547, 3.096], [3.121, 9.416, 6.267], [3.75, 6.143, 10.166], [0.634, 1.426, 1.299], [0.11, 3.367, 5.671], [5.901, 0.192, 7.996], [0.407, 9.137, 5.402], [8.415, 10.58, 5.995], [10.357, 1.001, 4.038], [5.903, 3.097, 2.576], [8.737, 5.755, 9.545], [8.236, 2.638, 5.307], [4.864, 0.635, 2.018], [4.459, 3.677, 8.178], [8.37, 0.195, 8.842], [8.754, 2.596, 2.576], [7.916, 5.4, 6.588], [5.916, 1.458, 10.257], [8.282, 7.686, 4.628], [7.654, 5.089, 3.778], [0.285, 3.862, 0.194], [8.578, 2.622, 10.488], [7.332, 8.442, 8.624], [2.223, 5.343, 1.377], [0.184, 6.642, 1.056], [0.304, 4.125, 3.366], [6.106, 9.208, 6.133], [3.511, 0.337, 10.16], [0.758, 6.245, 5.971], [8.799, 5.212, 1.547], [2.459, 10.578, 3.656], [6.359, 9.506, 0.253], [3.56, 6.323, 7.287], [2.033, 4.154, 7.161], [3.425, 3.014, 0.499], [2.146, 8.306, 0.763], [2.491, 7.699, 3.587], [1.063, 6.602, 9.057], [1.37, 9.529, 8.745], [8.262, 7.782, 1.842], [9.876, 3.508, 8.053], [3.036, 4.954, 4.829], [8.724, 10.662, 0.985], [5.336, 4.07, 5.422], [1.601, 2.129, 9.044], [3.454, 1.019, 7.233], [7.228, 3.212, 8.232], [5.26, 0.775, 4.931], [0.622, 0.921, 6.824], [4.621, 5.453, 2.555], [6.145, 6.075, 8.495], [7.379, 10.054, 3.336], [9.521, 8.409, 10.244], [5.747, 4.168, 0.201], [4.201, 8.74, 9.155], [3.239, 2.604, 3.416], [9.433, 7.676, 7.236]], "Zn": [[10.611, 8.237, 8.658], [3.598, 2.082, 8.833], [7.195, 0.999, 4.828]]}}, "structure_relaxed_by_dft": {"cubic_cell_side_angstrom": 10.606, "positions_angstrom": {"Ga": [[1.214, 4.701, 4.903], [0.837, 2.756, 7.338], [6.428, 8.27, 4.616], [4.145, 4.872, 0.838], [6.035, 4.33, 9.014], [0.965, 7.754, 2.346], [5.185, 10.295, 9.634], [7.449, 9.726, 7.386], [4.752, 10.406, 6.514], [4.066, 6.691, 3.722], [6.615, 5.193, 5.183], [10.082, 0.127, 5.594], [2.052, 10.542, 7.371], [8.601, 3.617, 6.714], [5.819, 9.612, 2.099], [4.356, 3.846, 3.682], [4.591, 7.017, 8.619], [2.605, 9.404, 10.032], [9.934, 7.439, 5.402], [9.417, 4.064, 9.723], [9.584, 2.868, 4.054], [4.95, 1.996, 1.115], [8.757, 9.386, 2.441], [8.055, 9.476, 10.123], [2.028, 6.555, 10.599], [0.449, 4.868, 1.732], [2.119, 8.965, 4.8], [8.572, 6.405, 3.069], [9.326, 1.664, 1.09], [3.952, 4.529, 6.579], [0.867, 0.413, 2.782], [7.357, 1.675, 9.098], [3.88, 0.944, 3.713], [7.895, 6.707, 7.938], [1.752, 5.963, 7.42], [1.686, 2.54, 0.11], [9.052, 6.787, 0.348], [7.257, 3.985, 1.918]], "O": [[0.019, 9.353, 2.565], [10.363, 6.748, 3.576], [5.476, 6.637, 5.027], [5.128, 8.318, 3.207], [3.09, 9.328, 6.27], [3.828, 6.15, 10.103], [0.644, 1.399, 1.235], [10.479, 3.481, 5.659], [5.958, 0.248, 7.987], [0.342, 9.081, 5.381], [8.334, 10.548, 5.969], [10.192, 1.048, 3.962], [5.763, 2.933, 2.518], [8.689, 5.742, 9.409], [8.06, 2.659, 5.201], [4.643, 0.428, 2.082], [4.466, 3.769, 8.24], [8.397, 0.186, 8.813], [8.597, 2.661, 2.448], [7.981, 5.372, 6.439], [5.837, 1.527, 10.178], [8.185, 7.609, 4.541], [7.472, 5.0, 3.561], [0.326, 3.843, 0.186], [8.468, 2.611, 10.376], [7.261, 8.371, 8.666], [2.291, 5.301, 1.378], [0.237, 6.605, 1.014], [0.368, 4.025, 3.322], [6.064, 9.048, 6.22], [3.495, 0.397, 10.169], [0.743, 6.256, 5.919], [8.777, 5.175, 1.423], [2.339, 10.488, 3.718], [6.278, 9.442, 0.317], [3.56, 6.307, 7.216], [2.067, 4.123, 6.854], [3.482, 3.029, 0.493], [2.172, 8.279, 0.797], [2.402, 7.621, 3.595], [1.101, 6.575, 8.981], [1.328, 9.542, 8.71], [8.153, 7.736, 1.781], [9.896, 3.488, 8.061], [3.067, 5.102, 4.644], [8.63, 10.588, 1.033], [5.274, 3.903, 5.383], [1.699, 2.188, 8.935], [3.507, 1.021, 7.239], [7.243, 3.215, 8.086], [5.2, 0.695, 4.934], [0.685, 0.984, 6.679], [4.701, 5.366, 2.564], [6.127, 6.042, 8.286], [7.231, 9.959, 3.369], [9.53, 8.393, 10.18], [6.003, 4.367, 0.287], [4.151, 8.749, 9.045], [3.106, 2.546, 3.482], [9.302, 7.734, 7.151]], "Zn": [[10.54, 8.209, 8.563], [3.713, 2.106, 8.816], [7.11, 1.001, 4.743]]}}, "run_times": ["melt and quench on the learned potential PET-MAD-S 1.6 (with VASP's single points, to correct its pressure), 6 runs (99 to 101 atoms): 2,060 to 3,902 s each on 16 vCPUs (AMD EPYC, Intel Xeon).", "r²SCAN+rVV10 relaxation in VASP, 6 runs (99 to 101 atoms): 510 to 2,089 s each on 16 vCPUs (AMD EPYC, Intel Xeon).", "r²SCAN response to a field in VASP, 4 runs (99 to 101 atoms): 1,393 to 2,796 s each on 16 vCPUs (AMD EPYC, Intel Xeon).", "r²SCAN+rVV10 force constants in VASP, 4 runs (99 to 101 atoms): 988 to 1,737 s each on 16 vCPUs (AMD EPYC).", "r²SCAN+rVV10 elastic constants in VASP, 6 runs (99 to 101 atoms): 1,454 to 2,103 s each on 16 vCPUs (AMD EPYC, Intel Xeon).", "HSE06 levels in VASP, 4 runs (99 to 101 atoms): 243 to 575 s each on 16 vCPUs (AMD EPYC).", "r²SCAN optical spectrum in VASP, 4 runs (99 to 101 atoms): 1,157 to 3,343 s each on 16 vCPUs (AMD EPYC)."]}